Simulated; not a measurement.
{"formula": "Pd2AuIn2", "space_group": "P4/mbm", "property": "plasma frequency and Fermi velocity", "method": {"name": "r²SCAN", "program": "The DFT code and BoltzTraP2 26.3.1", "known_error": "In our tests on 28 metals, its plasma frequencies missed the measured ones by 13% in the median and were mostly too high, most of all in the magnets Fe and FeSn, at 1.7 and 2.6 times the measured."}, "notes": ["BoltzTraP2 interpolated the bands from 756 irreducible k-points. The sums over the Fermi surface are at 300 K, without spin–orbit coupling. The plasma frequency is Drude's, unscreened. All electrons are taken to have one mean free path λ, which isn't calculated. Correlations that make electrons heavier are left out."], "caution": "The crystal's structure or ground state is in some doubt; see the notes after the results.", "values": {"plasma_frequency_eV": 5.81, "rms_fermi_velocity_1e5_m_per_s": 8.32, "resistivity_times_mean_free_path_1e-16_ohm_m2": 13.0, "lowest_plasma_frequency_eV": 5.67, "highest_plasma_frequency_eV": 6.08, "resistivity_times_mean_free_path_along_best_axis_1e-16_ohm_m2": 10.8, "resistivity_times_mean_free_path_along_worst_axis_1e-16_ohm_m2": 14.4}, "structure": {"cell": {"a": 7.393, "c": 3.33}, "sites": [["Pd", "4g", 0.1387, 0.6387, 0], ["Au", "2a", 0, 0, 0], ["In", "4h", 0.3389, 0.8389, 0.5]], "relaxed_in": "r²SCAN", "starting_structure": "a calculated one from the Alexandria database"}, "ground_state": {"method": "r²SCAN", "program": "dft", "energy_above_hull_meV_per_atom": 39, "magnetic_order": "none"}, "notes_on_the_results": {"notes": ["The plasma frequency is 5.67 eV in the ab plane and 6.08 along c, with a root mean square of 5.81. On their own k-mesh, these sums have 0.34 states per eV and atom at the Fermi level.", "The resistivity times λ is 14.4 × 10⁻¹⁶ Ω m² in the ab plane and 10.8 along c, with a harmonic mean of 13.0.", "The remaining notes are on the crystal's structure and ground state.", "Another structure of this formula, one from Alexandria in space group Cmc2_1, lies 8 meV per atom below the crystal."]}, "run_times": {"this_property": ["r²SCAN single point with band energies (10 atoms, 252 k-points, bands at 54 k-points): 32 s on 4 vCPUs (Intel Xeon).", "r²SCAN single point with band energies, 6 runs (10 atoms, 252 k-points): from 8 s (bands at 130 k-points) to 36 s (bands at 320 k-points) on 16 vCPUs (Intel Xeon), summing to 2.2 min.", "BoltzTraP2, band interpolation and Boltzmann transport, 4 runs (10 atoms, 5 bands): from 9 s (54 irreducible k-points) to 11 s (756 irreducible k-points) on 4 vCPUs (AMD EPYC), summing to 39 s.", "Together these used 40 vCPU-minutes."]}}